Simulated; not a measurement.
{"formula": "CeRu2B2", "space_group": "Fddd", "property": "magnetic ground state among collinear orders", "method": {"name": "r²SCAN", "program": "dft", "known_error": "On compounds of Ce, Yb and the actinides in our tests, it told rightly whether a magnet has a net moment or is an antiferromagnet in 29 of 41, and gave moments to 30 of 43 that have no magnetic order. Its competing phases and elements may have used one too. Put on one zero, their energies agreed within 0.13 meV per atom in nine of ten, but about one magnetic run in fifty ended in another state."}, "notes": ["The moments are spins alone, and a site's is that within a sphere whose radius is about 0.4 of its atom's shortest bond.", "r²SCAN leaves the 4f electron of trivalent Ce at the Fermi level, which can make an insulator a metal. A partly filled 4f shell has several states in r²SCAN, and a calculation can end in one that is up to 0.1 eV per atom above the lowest.", "r²SCAN can give a metal moments that are too large, or that the real one lacks, and can choose the wrong order.", "The moment on Ce is the spin alone, without the orbital moment, which opposes the spin and is usually larger."], "caution": "Some of these results are doubtful; see the notes after them.", "values": {"magnetic_order": "antiferromagnetic", "kind_of_order_is_decided_in_this_method": true, "net_moment_μB_per_formula_unit": 0.0, "site_moments_μB": {"Ce": [0.65, -0.65]}, "list_of_orders": [{"order": "parallel spins", "energy_meV_per_magnetic_atom": 0}, {"order": "the ground state's order (spins opposed in half of the Ce–Ce pairs at 3.73 Å, all at 5.55 Å, half at 5.94 Å and none at 5.97 Å)", "energy_meV_per_magnetic_atom": 4.2}, {"order": "spins opposed in 3/4 of the Ce–Ce pairs at 3.73 Å, half at 5.55 Å, 1/4 at 5.94 Å and half at 5.97 Å", "energy_meV_per_magnetic_atom": 5.2}, {"order": "spins opposed in half of the Ce–Ce pairs at 3.73 Å, half at 5.55 Å, half at 5.94 Å and half at 5.97 Å", "energy_meV_per_magnetic_atom": 5.7}, {"order": "spins opposed in all of the Ce–Ce pairs at 3.73 Å, none at 5.55 Å, all at 5.94 Å and none at 5.97 Å", "energy_meV_per_magnetic_atom": 7.2}]}, "structure": {"origin_choice": 2, "cell": {"a": 6.52, "b": 8.995, "c": 10.015}, "sites": [["Ce", "8a", 0.125, 0.125, 0.125], ["Ru", "16g", 0.125, 0.125, 0.4876], ["B", "16f", 0.125, 0.4432, 0.125]], "relaxed_in": "r²SCAN", "starting_structure": "a measured one from the Crystallography Open Database"}, "ground_state": {"method": "r²SCAN", "program": "dft", "energy_above_hull_meV_per_atom": 0}, "notes_on_the_results": {"notes": ["By their coarse meshes of k-points, the list's energies can be several meV off.", "The crystal's relaxation began in space group F222 with 10 atoms in the primitive cell, and ended within 0.03 Å of the higher symmetry of space group Fddd.", "Spins are opposed in half of the Ce–Ce pairs at 3.74 Å. The spins form alternating (101) layers, 2.7 Å apart.", "This is the lowest state found from nine collinear starts. The list's distances and energies, per Ce, are from rougher runs with fewer k-points, on the structure relaxed from parallel spins. With the two compared states relaxed and with the full k-points, this state lies 11.9 meV per Ce below parallel spins. The list leaves out further states, from +10.3 up."]}}